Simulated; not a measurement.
{"formula": "BaZnOTe", "space_group": "P6_3mc", "property": "effective masses", "method": {"name": "r²SCAN+rVV10 without spin–orbit coupling or phonons, as the bare bands' conductivity masses, averaged over each edge's carriers at 300 K", "program": "The DFT code and BoltzTraP2 26.3.1", "known_error": "In our tests against HSE06 with spin–orbit coupling, r²SCAN's mean masses were 8% off for the electrons of 12 semiconductors and 13% off for the holes of nine, which were mostly too light."}, "notes": ["A carrier's mass is the harmonic mean over directions.", "The distance to the next band is the least at one k-point, among the states within 0.1 eV of the edge.", "Spin–orbit coupling on its heavy atoms can change the masses markedly.", "The remaining notes are on the crystal's structure and ground state.", "The gap of an oxide of Zn, Cd, In or tetravalent Sn in r²SCAN+rVV10 is often half the real one.", "With spin–orbit coupling a gap in r²SCAN+rVV10 is usually too narrow, so it needn't be nearer the real one than the gap without."], "values": {"electron_mass_mₑ": 0.2, "electron_masses_by_direction_mₑ": {"in the ab plane": 0.14, "along c": 0.97}, "electron_density_of_states_mass_mₑ": 0.26, "effective_density_of_conduction_states_at_300_K_per_cm3": 3.3e+18, "conduction_bottom_at": "Γ", "distance_to_the_next_conduction_band_eV": 0.14, "hole_mass_mₑ": 0.66, "hole_masses_by_direction_mₑ": {"in the ab plane": 0.49, "along c": 2.2}, "hole_density_of_states_mass_mₑ": 1.2, "effective_density_of_valence_states_at_300_K_per_cm3": 3.4e+19, "valence_top_at": "Γ", "distance_to_the_next_valence_band_eV": 0.0}, "structure": {"cell": {"a": 4.306, "c": 12.624}, "sites": [["Ba", "2b", "1/3", "2/3", 0], ["Zn", "2b", "1/3", "2/3", 0.3008], ["O", "2b", "1/3", "2/3", 0.4503], ["Te", "2a", 0, 0, 0.2207]], "relaxed_in": "r²SCAN+rVV10", "starting_structure": "a calculated one from the Open Quantum Materials Database"}, "ground_state": {"method": "r²SCAN+rVV10", "program": "dft", "energy_above_hull_meV_per_atom": 48, "magnetic_order": "none"}, "notes_on_the_results": {"notes": ["Two bands meet at the valence top, to within 5 meV.", "The remaining notes are on the crystal's structure and ground state.", "The crystal's relaxation began in space group Cmc2_1 with 8 atoms in the primitive cell, and ended within 0.03 Å of the higher symmetry of space group P6_3mc.", "Another structure of this formula, one from Alexandria in space group P6_3mc too but with its atoms arranged differently, lies 14 meV per atom below the crystal."]}, "run_times": {"this_property": ["r²SCAN+rVV10 single point with band energies (8 atoms, 42 k-points, bands at 62 k-points): 22 s on 4 vCPUs (AMD EPYC).", "r²SCAN+rVV10 single point with band energies, 5 runs (8 atoms, 42 k-points): from 11 s (bands at 176 k-points) to 23 s (bands at 320 k-points) on 16 vCPUs (AMD EPYC), summing to 89 s.", "BoltzTraP2, band interpolation and Boltzmann transport (8 atoms, 6 bands, 705 irreducible k-points): 28 s on 4 vCPUs (AMD EPYC).", "Together these used 27 vCPU-minutes."]}}